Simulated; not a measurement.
{"formula": "Mg2GaGe", "space_group": "Amm2", "property": "optical response and colour of a metal", "method": {"name": "r²SCAN", "program": "dft", "known_error": "In our tests on 21 metals, its reflectance near 633 nm missed the measured one by 4 percentage points in the median, but by 19 to 28 in copper, TiN and AuAl₂, and in an earlier test by 38 in VN."}, "notes": ["The spectrum is that of independent particles, without local fields or spin–orbit coupling. The free electrons' damping isn't calculated, but taken as 0.1 eV. The transitions between bands are smeared by 0.1 eV, and their lifetimes, which would smooth peaks and dips, are left out.", "A reflectance is a flat surface's at normal incidence, and the colour is that of its mirror reflection in daylight. They and ε are means over polarisations. The film is free-standing and has that mean ε, and the sunlight is AM1.5G. The sphere is far smaller than the wavelength, and a value for a range is a mean over photon energy.", "The lowest plasmon is taken as the first energy at which ε₁ rises through zero with an ε₂ under 2, or under 5 if that zero is sharp. The strongest peak of energy loss can lie far higher. Over 8 eV ε₁ often grazes zero, so the plasmon can be many eV wide, and another zero could have counted. Its energy hasn't been tested against measurement."], "values": {"unscreened_plasma_energy_of_free_electrons_eV": 4.77, "least_unscreened_plasma_energy_over_polarisations_eV": 3.9, "polarisation_of_plasmon_and_onset": "along b", "lowest_plasmon_eV": 13.99, "interband_onset_eV": null, "reflectance_percent": {"450 nm": 65, "550 nm": 52, "633 nm": 46, "650 nm": 45}, "permittivity_at_633_nm": {"ε1": 21, "ε2": 15}, "interband_ε2": {"0.5 eV": 5.2, "0.75 eV": 5.7, "1 eV": 8.2, "1.25 eV": 11, "1.5 eV": 10, "2 eV": 16, "3 eV": 34, "5 eV": 5.8}, "colour_CIELAB": {"L*": 77, "a*": -1, "b*": -11, "C*": 12}, "sunlight_absorbed_by_an_opaque_piece_percent": 47, "daylight_through_a_10_nm_film_percent": 15, "width_of_hyperbolic_range_eV": 0.46, "absorption_of_a_small_sphere_in_water_um2_per_um3": {"400 to 700 nm": 5.7, "700 to 1350 nm": 6.3}, "mean_interband_ε2_from_800_to_2500_nm": 8.4}, "structure": {"cell": {"a": 3.981, "b": 4.135, "c": 9.574}, "sites": [["Mg", "2a", 0, 0, 0], ["Mg", "2b", 0.5, 0, 0.2707], ["Ga", "2a", 0, 0, 0.7183], ["Ge", "2b", 0.5, 0, 0.554]], "relaxed_in": "r²SCAN", "starting_structure": "a guess, made by putting other elements into a structure that a learned potential had relaxed, and scaling its cell"}, "ground_state": {"method": "r²SCAN", "program": "dft", "energy_above_hull_meV_per_atom": 72, "magnetic_order": "none"}, "notes_on_the_results": {"notes": ["The free electrons' plasma energy is 4.77 eV (4.1 along a, 6.0 along b and 3.9 along c). The plasmon is given for light polarised along b, where the crystal conducts best. That polarisation's ε₁ first rises through zero at 1.44 eV, but with an ε₂ of 6.0 that is too damped to count as a plasmon. The lowest zero that is sharp, or has little loss, is the plasmon at 13.99 eV.", "Up to 8 eV, the mean ε₂ of the transitions between bands has a local peak of 43 at 2.7 eV. For light polarised along b, the ε₂ of the transitions between bands is already over 1 at 0.3 eV, the lowest energy that is looked at, so no onset is given. A clear window, in which it stays under 1 just above the plasmon, is looked for only where the plasmon lies under 5 eV.", "At 633 nm, by axis, ε is 26 + 21i along a, 11 + 10i along b and 27 + 15i along c. Depending on the polarisation, it reflects 52% along a, 38% along b and 49% along c, a contrast of 14 points.", "Between 0.5 and 5 eV, a small sphere of it in water absorbs with its most prominent peak at 1.34 eV, where its cross-section for each volume is 10 μm² per μm³ and ε is −2.9 + 6.0i for the polarisation that absorbs most. By 5 eV that cross-section has risen further, to 60. The sphere's plasmon needs ε₁ near −3.5 and a small ε₂.", "From 0.79 eV to 1.25 eV the crystal is hyperbolic: ε₁ is negative for one polarisation and positive for another, and in both larger in size than ε₂. The loss matters least at 0.94 eV, where ε is 19 + 12i along a, −24 + 8.0i along b and 3.2 + 10i along c. Its lower end is set by the positive ε₁, and just beyond it ε is 8.2 + 8.5i along a. Its upper end is set by the negative ε₁, and just beyond it ε is −5.8 + 6.1i along b."]}, "run_times": {"this_property": ["r²SCAN single point with independent-particle optics (4 atoms, 864 k-points, 432-point k-mesh for the optics, 48 bands, k·p interpolation between the k-points): 38 s on 4 vCPUs (AMD EPYC)."]}}